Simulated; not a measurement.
{"formula": "Y4NiSe3", "space_group": "Cmmm", "property": "Bader charges", "method": {"name": "r²SCAN, with Bader's analysis of the density", "program": "our DFT code", "known_error": "In our tests on over 100 crystals, our DFT code's and VASP's mean charges of an element differed by 0.01 e in the median, and by about 0.3 e at most, in perchlorates, where our DFT code's match a calculation with all the electrons."}, "notes": ["Sites are numbered by element in the order of the structure's list, and are given only where an element's atoms differ by 0.05 e or more.", "A Bader charge is not an oxidation state: in a salt it's usually smaller, and in an alloy it also counts how the atoms share the space.", "Our own script averages the atoms' charges, and gives any maximum of the density on a bond between two like atoms of a non-metal or metalloid to those atoms.", "Electrons between the atoms, as in an electride, count as an atom's unless the density has a maximum there."], "caution": "The crystal's structure or ground state is in some doubt; see the notes after the results.", "values": {"mean_charges_e": {"Y": 1.7, "Ni": -2.18, "Se": -1.53}, "charges_of_unlike_sites_e": {"Se1": -1.47, "Se2": -1.56}, "mean_basin_volumes_Å3": {"Y": 16.2, "Ni": 29.9, "Se": 31.9}}, "structure": {"cell": {"a": 8.337, "b": 11.545, "c": 3.959}, "sites": [["Y", "4g", 0.2724, 0, 0], ["Y", "4j", 0, 0.2635, 0.5], ["Ni", "2c", 0.5, 0, 0.5], ["Se", "2d", 0, 0, 0.5], ["Se", "4e", 0.25, 0.25, 0]], "relaxed_in": "r²SCAN", "starting_structure": "a calculated one from the Alexandria database"}, "ground_state": {"method": "r²SCAN", "program": "our DFT code", "energy_above_hull_meV_per_atom": 45, "magnetic_order": "antiferromagnetic", "kind_of_order_is_decided_in_this_method": false}, "notes_on_the_results": {"notes": ["The remaining notes are on the crystal's structure and ground state.", "The magnetic order is undecided, since the lowest states are too close to rank with confidence. Only some starts reach its moments, and DFT often gives such a metal moments that the real one lacks, so this one's may not be real."]}, "run_times": {"this_property": ["Our DFT code, r²SCAN single point with Bader charges (16 atoms, 216 k-points, spin-polarised): 50 s on 16 vCPUs (AMD EPYC)."]}}